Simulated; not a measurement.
{"formula": "NaCl", "space_group": "Fm-3m", "property": "the optical frequencies, with the atoms that move in each", "method": {"name": "lattice dynamics at Γ, starting from the crystal as relaxed in rev-vdW-DF2", "program": "VASP 6.6.1", "run_in": "rev-vdW-DF2", "as_run": ["VASP calculated the vibrations at Γ from displacements in rev-vdW-DF2, for the relaxed crystal."], "in_general": "The harmonic frequencies at the zone centre of the primitive cell are calculated in the ground state's own method and magnetic order, for a metal or an insulator. They leave out the longitudinal shift, anharmonicity and the rest of the zone, so they can't show that a crystal is stable. Against 15 or more crystals' measurements, r²SCAN's and HSE06's highest frequency was typically 2 or 3% off, more if soft. Our DFT code gives the force constants, or VASP the forces on displaced atoms, from which our own scripts take them. The scripts impose the crystal's symmetry and the acoustic sum rule, and find the modes."}, "notes": ["VASP calculated the vibrations at Γ from displacements in rev-vdW-DF2, for the relaxed crystal."], "values": {"lowest_optical_vibration_at_Γ_in_cm⁻¹": 171, "highest_vibration_at_Γ_without_the_longitudinal_shift_in_cm⁻¹": 171}, "structure": {"cell": {"a": 5.62}, "sites": [["Na", "4a", 0, 0, 0], ["Cl", "4b", 0.5, 0.5, 0.5]], "relaxed_in": "rev-vdW-DF2", "starting_structure": "a measured one from the Crystallography Open Database"}, "notes_on_the_results": {"notes": ["Optical vibrations at Γ in cm⁻¹: 171 (×3). Its kinetic energy is 61% Na and 39% Cl. In a polar crystal these are the transverse frequencies.", "Each element's frequency in cm⁻¹, if one of its atoms moved in every primitive cell, all in step, with the other atoms held, as a root mean square over sites and directions: Na 133 and Cl 107. That leaves out the forces between an atom and its own copies, the nearest 4.0 Å away, so an atom that moved alone could be far faster. The root mean square of all the frequencies at Γ, with the three acoustic ones as zero, is 121 cm⁻¹."]}, "run_times": {"this_calculation": ["VASP, rev-vdW-DF2 forces in one displaced cell for Γ phonons, 2 runs (2 atoms, 6×6×6 k-mesh): 15 to 16 s each on 16 vCPUs (AMD EPYC)."]}}